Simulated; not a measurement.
{"reaction": "SiH3(NiPr2) + H2O → SiH3(OH) + HNiPr2", "what": "Exchange of NiPr2 in (diisopropylamino)silane (DIPAS) with H2O, in the gas", "ligands": {"NiPr2": "diisopropylamido", "OH": "hydroxo"}, "about": "Each species is calculated as one uncharged molecule in vacuum, in its lowest form found, whatever its form in a real solid, liquid or vapour. Molecules are chosen to fill series, and some have never been made.", "series": ["Exchange of X in SiH3X with H2O, in the gas", "Exchange of NiPr2 in SiH3(NiPr2) with a co-reactant, in the gas"], "method": {"program": "The DFT code, in Gaussian basis sets, with all electrons and scalar relativity (X2C).", "structures": "Shapes, conformers and spins were searched with the learned potential OrbMol-v2. The lowest few of each spin were then relaxed in PBE0-D3(BJ), which also gave the harmonic vibrations. That used x2c-TZVPPall on C and H, and the energies' basis on other atoms.", "energies": "Single points on those structures, each with a search for lower electronic states, in x2c-TZVPPall (quadruple zeta from K on) with added diffuse functions, and with no counterpoise correction. Open shells are unrestricted, and so is a singlet where that lowers it. Each species has the spin that is lowest in ωB97M-V, which is the main method. ωB97M(2) is a double hybrid.", "CCSD(T)": "On restricted Hartree–Fock orbitals, in x2c-TZVPPall, plus MP2's change on going to x2c-QZVPPall with added diffuse functions. Hf to Hg instead have cc-pwCVTZ-PP and cc-pwCVQZ-PP, with core potentials. The valence is correlated, with any shells just under it, and the rest is frozen. It isn't extrapolated to a complete basis.", "thermal_terms": "An ideal gas at 1 bar, of rigid rotors with PBE0-D3(BJ)'s unscaled harmonic vibrations. The entropy of modes under about 100 cm⁻¹ is damped by Grimme's formula. Only one conformer counts, so entropies and free energies of floppy molecules are rough. All the methods share these terms, and the spin–orbit shift.", "charges_and_bond_orders": "Intrinsic charges and spin populations come from the DFT code's own form of intrinsic atomic orbitals, and bond orders are Wiberg–Mayer indices in similar orbitals.", "spin_orbit_coupling": "Only degenerate radicals' first-order lowering is counted, from their PBE0 orbitals, or for a free atom from the DFT code's built-in PBE atom."}, "check_against_measurements": "This reaction counts as unchecked, as the check had too few cases like it. On 30 measured exchange enthalpies (nearly all the mean, per ligand, of replacing all of a centre's halides, methyls or hydrides with HF or water), ωB97M-V is off by a mean of 5 kJ/mol (11%), and passes the marks that were set beforehand.", "check_of_the_search": "Of 139 random reactions that were searched again, with 2.5 times the effort and other random starts, 0 of 263 species and 2 of 32 saddles came out over 4 kJ/mol lower. The largest fall in a barrier was 41 kJ/mol (13%). The reaction enthalpies moved by a mean of 0.1 kJ/mol (0.04%). That leaves out 1 whose repeat hadn't ended.", "products_less_reactants": {"enthalpy_at_298_K_kJ_per_mol": {"ωB97M-V": -44.2, "PBE0-D3(BJ)": -41.0, "r²SCAN-D4": -48.2, "ωB97M(2)": -45.1, "CCSD(T)": -45.0}, "agreement": "The 5 values agree on its sign. They span 7 kJ/mol, or 16% of ωB97M-V's.", "its_parts_kJ_per_mol": {"ωB97M-V electronic energy": -46.2, "spin–orbit shift": 0.0, "PBE0-D3(BJ) zero-point energy": 5.5, "heating to 298 K": -3.5}, "PBE0-D3(BJ)_entropy_at_298_K_J_per_mol_K": 23, "ωB97M-V_Gibbs_energy_at_1_bar_kJ_per_mol": {"298 K": -51, "500 K": -56, "700 K": -61}, "D3(BJ)_dispersion's_part_of_PBE0's_value_kJ_per_mol": 12.5}, "barrier": {"path": "One step, in the reactant's spin, in which one molecule of the co-reactant binds to the centre, and passes a hydrogen to the leaving ligand's donor atom. No other mechanism was searched, and one may be faster. Any complex of the two reactants isn't calculated here. Where a Lewis acid meets a base such as NH3 or H2O, the barrier from their complex can be higher by 100 kJ/mol or more.", "search": "It's the lowest found in 32 tries with the learned potential OrbMol-v2, refined in PBE0-D3(BJ). Only the potential's own saddle, which lies close by, was followed downhill to both sides.", "check_against_measurements": "This kind of step is unchecked, as the check had no such case. A check on 9 measured activation energies (of β-hydride elimination from alkyls of B, Al and Ga, and of the decay of SiH4, Si2H6 and GeH4) missed its marks, as only 5 gave a saddle in PBE0. With ωB97M-V added for such saddles, 9 of the same cases give one, and ωB97M-V is off by a mean of 10 kJ/mol (6.3%), and most on Si2H6, whose saddle lies under its products. Its changes between like molecules are 83% off, and too few are clear for a verdict.", "from_the_separate_reactants_to_the_saddle_without_tunnelling": {"enthalpy_at_298_K_kJ_per_mol": {"ωB97M-V": 68.6, "PBE0-D3(BJ)": 61.9, "r²SCAN-D4": 56.8, "ωB97M(2)": 71.4, "CCSD(T)": 73.3}, "agreement": "The 5 values agree on its sign. They span 16 kJ/mol, or 24% of ωB97M-V's.", "its_parts_kJ_per_mol": {"ωB97M-V electronic energy": 71.9, "spin–orbit shift": 0.0, "PBE0-D3(BJ) zero-point energy": 3.5, "heating to 298 K": -6.9}, "PBE0-D3(BJ)_entropy_at_298_K_J_per_mol_K": -171, "ωB97M-V_Gibbs_energy_at_1_bar_kJ_per_mol": {"298 K": 119, "500 K": 154, "700 K": 188}, "D3(BJ)_dispersion's_part_of_PBE0's_value_kJ_per_mol": -11.1}, "saddle_in_PBE0-D3(BJ)": {"imaginary_wavenumber_cm⁻¹": 1053, "breaking": [{"bond": "O–H", "length_Å": 1.26, "order": 0.37}, {"bond": "Si–N", "length_Å": 1.859, "order": 0.67}], "forming": [{"bond": "N–H", "length_Å": 1.228, "order": 0.48}, {"bond": "Si–O", "length_Å": 2.131, "order": 0.26}], "moving_hydrogen's_intrinsic_charge_e": 0.33, "centre's_intrinsic_charge_e": 0.79, "atoms_Å": "Si 0.000 0.000 0.000; H -0.066 -0.900 -1.216; H -0.637 1.215 -0.572; H -0.684 -0.842 1.006; C 2.118 -2.393 0.101; C 2.586 -1.073 0.694; C 2.507 -1.105 2.212; N 1.848 0.106 0.180; C 2.502 0.859 -0.916; C 3.727 1.598 -0.403; C 2.823 0.013 -2.136; H 1.095 -2.619 0.410; H 2.146 -2.392 -0.987; H 2.758 -3.200 0.462; H 3.633 -0.929 0.416; H 1.472 -1.203 2.547; H 2.909 -0.191 2.649; H 3.073 -1.955 2.597; H 1.768 1.614 -1.219; H 4.518 0.910 -0.099; H 3.475 2.228 0.452; H 4.134 2.235 -1.189; H 1.937 -0.506 -2.502; H 3.201 0.652 -2.935; H 3.595 -0.727 -1.916; O 0.448 1.265 1.655; H 1.492 0.881 1.064; H 0.200 2.181 1.526"}}, "rates": {"method": "Transition-state theory for this one path, with no tunnelling or recrossing, for a free precursor molecule in 100 Pa of the co-reactant. It's capped where the step or its reverse would outrun the collisions of hard spheres 5 Å across. Where the two bind by over about 90 kJ/mol, most of the precursor can be held as their complex, and reacts more slowly than this. It's the forward rate alone, in the high-pressure limit, so a small molecule at a reactor's pressure can be far slower, and a surface far faster. The rates aren't checked against measurements, and an error of 10 kJ/mol changes one 8-fold at 300 °C. The methods share their entropies, whose error can be tenfold too, and isn't in the spread.", "200 °C": {"log10_of_the_rate_per_s": {"ωB97M-V": -6.5, "PBE0-D3(BJ)": -5.7, "r²SCAN-D4": -5.2, "ωB97M(2)": -6.8, "CCSD(T)": -7.0}, "spread_across_methods_in_powers_of_ten": 1.8, "in_ωB97M-V": {"set_by": "the saddle", "ΔH_kJ_per_mol": 68, "log10_of_the_prefactor_of_exp(−ΔH/RT)_per_s": 1.0}}, "300 °C": {"log10_of_the_rate_per_s": {"ωB97M-V": -5.1, "PBE0-D3(BJ)": -4.5, "r²SCAN-D4": -4.0, "ωB97M(2)": -5.3, "CCSD(T)": -5.5}, "spread_across_methods_in_powers_of_ten": 1.5, "in_ωB97M-V": {"set_by": "the saddle", "ΔH_kJ_per_mol": 68, "log10_of_the_prefactor_of_exp(−ΔH/RT)_per_s": 1.2}}, "400 °C": {"log10_of_the_rate_per_s": {"ωB97M-V": -4.1, "PBE0-D3(BJ)": -3.5, "r²SCAN-D4": -3.2, "ωB97M(2)": -4.3, "CCSD(T)": -4.4}, "spread_across_methods_in_powers_of_ten": 1.3, "in_ωB97M-V": {"set_by": "the saddle", "ΔH_kJ_per_mol": 69, "log10_of_the_prefactor_of_exp(−ΔH/RT)_per_s": 1.3}}}, "species": [{"species": "SiH3(NiPr2)", "name": "(diisopropylamino)silane (DIPAS)", "formula": "C6H17NSi", "spin": "singlet", "starts_relaxed": {"by the learned potential": 32, "by DFT, until clearly higher": 2}, "in_PBE0-D3(BJ)": {"bonds_to_the_centre": [{"ligand": "H", "count": 2, "distances_Å": {"Si–H": 1.496}, "bond_order": 0.89, "relaxed_force_constant_N_per_m": 265, "ligand's_intrinsic_charge_e": -0.17}, {"ligand": "H", "count": 1, "distances_Å": {"Si–H": 1.486}, "bond_order": 0.94, "relaxed_force_constant_N_per_m": 278, "ligand's_intrinsic_charge_e": -0.14}, {"ligand": "NiPr2", "count": 1, "distances_Å": {"Si–N": 1.716}, "bond_order": 0.9, "relaxed_force_constant_N_per_m": 426, "ligand's_intrinsic_charge_e": -0.32}], "angles_degrees": {"H–Si–H": [107, 110], "H–Si–N": [108, 110, 115]}, "centre's_charge_e": {"intrinsic": 0.76, "Bader": 2.83}, "dipole_moment_D": 1.33, "highest_filled_level_eV": -6.21, "orbital_gap_eV": 5.99, "zero_point_energy_kJ_per_mol": 578.1, "entropy_at_298_K_J_per_mol_K": 434, "strongest_harmonic_infrared_bands_[cm⁻¹,km/mol]": [[972, 317], [1230, 185], [2152, 162], [2212, 210], [3123, 121]], "atoms_Å": "Si 0.000 0.000 0.000; H -0.623 -0.753 -1.132; H -0.456 1.410 -0.116; H -0.522 -0.604 1.254; C 2.022 -2.450 0.232; C 2.494 -1.065 0.655; C 2.511 -0.926 2.171; N 1.716 0.002 0.026; C 2.427 0.915 -0.865; C 3.494 1.716 -0.129; C 2.999 0.220 -2.096; H 0.997 -2.633 0.566; H 2.048 -2.557 -0.853; H 2.651 -3.228 0.672; H 3.524 -0.954 0.304; H 1.504 -1.030 2.580; H 2.892 0.053 2.463; H 3.140 -1.694 2.628; H 1.678 1.633 -1.218; H 4.287 1.069 0.253; H 3.057 2.252 0.714; H 3.959 2.442 -0.800; H 2.214 -0.308 -2.641; H 3.460 0.944 -2.771; H 3.768 -0.507 -1.821"}}, {"species": "H2O", "name": "water", "formula": "H2O", "smiles": "O", "spin": "singlet"}, {"species": "SiH3(OH)", "name": "hydroxysilane", "formula": "H4OSi", "spin": "singlet", "starts_relaxed": {"by the learned potential": 24, "by DFT, until clearly higher": 3}, "in_PBE0-D3(BJ)": {"bonds_to_the_centre": [{"ligand": "H", "count": 3, "distances_Å": {"Si–H": 1.479}, "bond_order": 0.94, "relaxed_force_constant_N_per_m": 291, "ligand's_intrinsic_charge_e": -0.13}, {"ligand": "OH", "count": 1, "distances_Å": {"Si–O": 1.649}, "bond_order": 0.8, "relaxed_force_constant_N_per_m": 463, "ligand's_intrinsic_charge_e": -0.46}], "angles_degrees": {"H–Si–H": [108, 110], "H–Si–O": [106, 112]}, "centre's_charge_e": {"intrinsic": 0.92, "Bader": 2.87}, "dipole_moment_D": 1.28, "highest_filled_level_eV": -8.76, "orbital_gap_eV": 8.26, "zero_point_energy_kJ_per_mol": 100.8, "entropy_at_298_K_J_per_mol_K": 258, "strongest_harmonic_infrared_bands_[cm⁻¹,km/mol]": [[196, 96], [846, 185], [986, 173], [2205, 253], [2254, 96]], "atoms_Å": "Si 0.000 0.000 0.000; H -0.034 -1.278 -0.745; H -1.348 0.300 0.552; H 0.952 -0.102 1.139; O 0.478 1.142 -1.089; H 0.560 2.045 -0.787"}}, {"species": "HNiPr2", "name": "diisopropylamine", "formula": "C6H15N", "smiles": "CC(C)NC(C)C", "spin": "singlet"}], "run_times": ["search over shapes, conformers and spins, with the learned potential OrbMol-v2, 4 runs (3 to 25 atoms): 11 to 113 s each on 4 vCPUs (AMD EPYC).", "PBE0-D3(BJ) relaxations and vibrations, in the DFT code, 2 runs (22 to 25 atoms): 46 to 75 s each on 8 vCPUs (AMD EPYC).", "single points in four functionals, with PBE0's charges and bond orders, in the DFT code, 3 runs (22 to 28 atoms): 59 to 120 s each on 8 vCPUs (AMD EPYC).", "PBE0-D3(BJ) relaxations and vibrations, in the DFT code, 2 runs (3 to 6 atoms): 7 to 18 s each on 4 vCPUs (AMD EPYC).", "single points in four functionals, with PBE0's charges and bond orders, in the DFT code, 2 runs (3 to 6 atoms): 13 to 20 s each on 4 vCPUs (AMD EPYC).", "CCSD(T) in a triple-zeta basis, and MP2 in a quadruple-zeta one, in the DFT code (25 atoms): 213 s on 32 vCPUs (AMD EPYC).", "CCSD(T) in a triple-zeta basis, and MP2 in a quadruple-zeta one, in the DFT code, 2 runs (3 to 6 atoms): 3 to 5 s each on 4 vCPUs (AMD EPYC).", "CCSD(T) in a triple-zeta basis, and MP2 in a quadruple-zeta one, in the DFT code (22 atoms): 198 s on 16 vCPUs (AMD EPYC).", "search for the saddle point, with the learned potential OrbMol-v2 (28 atoms): 417 s on 4 vCPUs (Intel Xeon).", "PBE0-D3(BJ) saddle search and vibrations, in the DFT code (28 atoms): 128 s on 8 vCPUs (AMD EPYC).", "CCSD(T) in a triple-zeta basis, and MP2 in a quadruple-zeta one, in the DFT code (28 atoms): 27 s on one H100."]}